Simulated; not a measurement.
{"material": "amorphous Zn₀.₉Al₀.₁O₁.₀₅ on GaN", "family": "amorphous insulators on GaN and silicon carbide", "design": {"channel": "GaN", "host": "Zn", "guest": "Al", "share": 0.1, "nitrogen": 0}, "what": "band alignment of amorphous Zn₀.₉Al₀.₁O₁.₀₅ on GaN(0001)", "method": "The line-up is the mean of 10 stacks in r²SCAN, and the insulator's edges are the median of 6 vibrating cells in dielectric-dependent PBE0. All were quenched with the learned potential PET-MAD. The channel's edges are HSE06's, with spin–orbit coupling. The code is our DFT code, but for the channel's lattice and spin–orbit shift and the permittivity, which are VASP's. The interfaces are abrupt, with no interlayer. A stack has a gap if r²SCAN gives it over 0.3 eV at its one k-point. The others are averaged in, and the barriers are unsound if they are the majority. The optical permittivity is from r²SCAN in VASP.", "check_against_measurements": {"summary": "Barriers for holes were compared with 18 photoemission values from three groups, mostly of simple oxides on GaN. A change of insulator within one group's values was 0.63 eV off, against 1.03 eV for predicting no change, but among the metal oxides alone it was hardly better than predicting no change. Barriers for electrons failed the same check (1.6 eV off, no better than no change), and oxynitrides, the interface's own dipole and the other properties are unchecked.", "properties": {"barrier for holes": {"bar": "missed, with an error in a change of 0.63 eV, where 0.5 was allowed and predicting no change gives 1.03", "least_change_taken_as_resolved": "0.65 eV"}}, "failed": {"barrier for electrons": "an error in a change of 1.63 eV, against a bar of 0.50 and 1.60 for predicting no change"}}, "known_limit": "Against 12 measured cases on GaN and SiC, ten of this method's conduction edges were within about 0.8 eV, as often high as low. MgO's was about 3 eV too low, and that of an oxide of Al and Ti 1.5 eV too high. So a change in the barrier for electrons between insulators was no better than predicting none.", "caveats": ["By our own rule, a cell is partly crystallised if its cations' strongest Bragg peak is over half a perfect crystal's. Glassy ones have 0.15 to 0.4 of it, and some lie between.", "The hybrid's gaps of these glasses can miss those of real films by about 2 eV either way. Silica's is 9.9 eV against a measured 8.9 (Afanas'ev and Stesmans, 2000), and MgO's barriers on GaN are 2.3 eV for holes and 0.1 for electrons, against a measured 1.2 and 2.8 (Supardan and colleagues, 2019)."], "against_photoemission": "This very pair wasn't compared. In the check's ZnO on GaN, the barrier for holes is 0.71 eV below one group's measured value. This design may miss by another amount.", "percent_of_stacks_with_a_gap": 100.0, "channel_gap_ev": 3.154, "values": {"electron_barrier_ev": -0.437, "hole_barrier_ev": 0.625, "insulator_gap_ev": 3.342, "density_g_cm3": 5.15, "optical_permittivity": 3.885}, "standard_errors_of_sampling": {"electron_barrier_ev": 0.085, "hole_barrier_ev": 0.096, "insulator_gap_ev": 0.079, "density_g_cm3": 0.032, "optical_permittivity": 0.058}, "partly_crystallised_but_counted_with_the_rest": {"stacks": "0 of 10", "cells_of_the_glass": "0 of 6"}, "definitions": "The barrier for holes is the channel's valence edge less the insulator's, and that for electrons is the insulator's conduction edge less the channel's. By our own rule, the glass's valence edge passes over one filled level for every 20 anions, which in oxides usually puts it 0.2 to 0.7 eV under the highest, and with nitrogen can put it further. Its conduction edge passes over up to as many empty levels that are spread over fewer than ten atoms.", "run_times": ["r²SCAN and HSE06 on the channel's crystal in our DFT code (4 atoms): 11 s on 16 vCPUs (Intel Xeon).", "melt, quench and vibrations of the glass with PET-MAD, 6 runs (131 atoms): 2,830 to 7,394 s each on 4 vCPUs (AMD EPYC).", "r²SCAN relaxation of the glass in our DFT code, 6 runs (131 atoms): 247 to 919 s each on 16 vCPUs (AMD EPYC).", "levels of the glass in our DFT code, once with HSE06 and twice with dielectric-dependent PBE0, 6 runs (131 atoms): 426 to 666 s each on 16 vCPUs (AMD EPYC).", "melt and quench of the insulator on the channel with PET-MAD, 10 runs (331 atoms): 1,377 to 3,104 s each on 16 vCPUs (AMD EPYC).", "r²SCAN relaxation of the stack in our DFT code, 10 runs (421 atoms): 459 to 1,028 s each on 16 vCPUs (AMD EPYC, Intel Xeon)."]}